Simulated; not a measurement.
{"material": "amorphous Ta₀.₆Hf₀.₄O₂.₃ on monolayer WS₂", "family": "amorphous insulators on monolayer channels", "design": {"channel": "WS2", "host": "Ta", "guest": "Hf", "share": 0.4, "nitrogen": 0}, "what": "one periodic stack of amorphous Ta₀.₆Hf₀.₄O₂.₃ and monolayer WS₂, with two interfaces", "formula": "Hf13Ta20W12H8O80S24", "method": "A stack is periodic, with one perfect trigonal prismatic sheet of 12 formula units between the two faces of a film of the insulator. The film was melted and quenched alone by the learned potential PET-MAD, with every mass set to 25 u, and four hydrogens on each face, which extra anions balance (two H₂O in an oxide). Restraints kept it within 21 Å, the anions apart, and each hydrogen on an anion near its face. That potential, with D3's dispersion, laid the sheet on the film and set the stack's height. Then r²SCAN+rVV10 relaxed its atoms for up to about eight steps at Γ, and r²SCAN at one other k-point lined up the sheet and the film's middle by the potentials at their atoms. The insulator's edges are medians over 6 cells of the glass alone, which PET-MAD quenched and r²SCAN relaxed. They are from PBE0 with 1/ε∞ of exact exchange, in one snapshot of PET-MAD's zero-point and 300 K vibrations. The sheet is cut from the 2H crystal, as r²SCAN+rVV10 relaxes that. Its edges are the free sheet's in HSE06, each moved as spin–orbit coupling moves r²SCAN's. The code is our DFT code, but for the crystal, the spin–orbit shifts and the glass's ε∞, which are VASP's.", "check_against_measurements": {"summary": "This method failed its check, against 20 barriers for holes by photoemission on MoS₂ and WS₂ of one or more layers. A change of insulator was 1.31 eV off (root mean square), where 0.5 was allowed and predicting no change gives 1.28. The values were 1.0 eV off, and the worst, one each of TiO₂ and ZnO, 2.5 eV. Three changes of channel on silica were 0.95 eV off, against 0.57. Six conduction edges by internal photoemission were from 0.4 eV too low to 1.4 eV too high. These figures are from before hydrogen was tethered to the anions in the melt. The channel's gap, which the barrier for electrons subtracts, is unchecked, as are the density, the permittivity and the bonds.", "properties": {}}, "caveats": ["The barriers rest on the dipoles of the film's faces, which the potential and the assumed amount of hydrogen set, and the standard errors leave that out. The potential feels no long-range field, and nothing keeps a film unpolarised. So a stack's barriers are for the film's middle, between faces whose own can differ by 2 eV. An insulator that is grown on a sheet may meet it quite differently, and its screening of the sheet's gap isn't included.", "A stack has a gap if r²SCAN gives it over 0.3 eV at its one k-point. The others are averaged in, and the mean is unsound if they are the majority.", "By our own rule, a cell is partly crystallised if its cations' strongest Bragg peak is over half a perfect crystal's. Glassy ones have 0.15 to 0.4 of it, and some lie between.", "The hybrid's gaps of these glasses can miss those of real films by about 2 eV either way. Silica's is 9.9 eV against a measured 8.9 (Afanas'ev and Stesmans, 2000).", "The quick quench leaves defects in some films, such as molecules of water, or silicon with under four anions."], "this_stack": {"electron_barrier_ev": 1.628, "hole_barrier_ev": 1.913, "r2scan_gap_at_one_k_point_ev": 2.471}, "mean_of_all_stacks": {"electron_barrier_ev": 1.111, "hole_barrier_ev": 2.431, "percent_with_a_gap": 100.0}, "partly_crystallised": false, "strongest_bragg_peak_of_the_cations": 0.2, "closest_pair_across_without_hydrogen": {"atoms": "S–O", "angstrom": 2.94}, "hydrogens_on_no_anion": 0, "oxygens_with_two_or_more_hydrogens": 0, "quench_ps": 13.8, "structure_from_learned_potential": {"lattice_angstrom": [[10.97, 0.0, 0.0], [-5.485, 9.5, 0.0], [0.0, 0.0, 24.876]], "sites_fractional": [["W", 0.1802, 0.6635, 0.0702], ["S", 0.8479, 0.3305, 0.008], ["S", 0.8468, 0.3298, 0.1331], ["W", 0.347, 0.9971, 0.0697], ["S", 0.0129, 0.6629, 0.0079], ["S", 0.0135, 0.6642, 0.133], ["W", 0.1795, 0.1633, 0.0694], ["S", 0.8464, 0.8295, 0.0074], ["S", 0.8475, 0.832, 0.1332], ["W", 0.347, 0.4978, 0.07], ["S", 0.0132, 0.1641, 0.0069], ["S", 0.0137, 0.1634, 0.1324], ["W", 0.5138, 0.8305, 0.0698], ["S", 0.1801, 0.4969, 0.0073], ["S", 0.1805, 0.4975, 0.133], ["W", 0.5141, 0.33, 0.07], ["S", 0.1795, 0.9963, 0.007], ["S", 0.1804, 0.9979, 0.1324], ["W", 0.6802, 0.6647, 0.071], ["S", 0.3476, 0.331, 0.007], ["S", 0.3468, 0.3297, 0.1318], ["W", 0.8472, 0.9968, 0.0695], ["S", 0.5142, 0.664, 0.0074], ["S", 0.5124, 0.6643, 0.1331], ["W", 0.6803, 0.1638, 0.0699], ["S", 0.347, 0.8304, 0.007], ["S", 0.3468, 0.8308, 0.1323], ["W", 0.8466, 0.4966, 0.0707], ["S", 0.5141, 0.164, 0.0071], ["S", 0.5132, 0.163, 0.1325], ["W", 0.0128, 0.8302, 0.0702], ["S", 0.6804, 0.4991, 0.0088], ["S", 0.6795, 0.4965, 0.1334], ["W", 0.0141, 0.3306, 0.0703], ["S", 0.6804, 0.9974, 0.0068], ["S", 0.6818, 0.9978, 0.1317], ["Hf", 0.9031, 0.1618, 0.522], ["Hf", 0.4814, 0.3727, 0.6777], ["O", 0.9891, 0.8333, 0.3484], ["O", 0.5146, 0.3164, 0.3287], ["O", 0.3153, 0.4253, 0.3466], ["O", 0.6203, 0.5562, 0.2764], ["O", 0.6254, 0.7999, 0.6645], ["O", 0.9072, 0.6934, 0.8926], ["O", 0.2943, 0.9732, 0.41], ["O", 0.2957, 0.8594, 0.7406], ["O", 0.6803, 0.7846, 0.7824], ["O", 0.9319, 0.4526, 0.6858], ["O", 0.501, 0.479, 0.6084], ["Ta", 0.5749, 0.8889, 0.6171], ["O", 0.2104, 0.1138, 0.3282], ["Ta", 0.1265, 0.3065, 0.307], ["O", 0.7585, 0.1533, 0.6909], ["O", 0.1117, 0.6954, 0.39], ["O", 0.5684, 0.9698, 0.7716], ["O", 0.8862, 0.574, 0.2573], ["Ta", 0.903, 0.1263, 0.654], ["O", 0.2338, 0.1371, 0.5471], ["Ta", 0.3168, 0.7365, 0.4327], ["O", 0.5687, 0.1739, 0.3966], ["O", 0.9587, 0.2779, 0.5941], ["O", 0.3925, 0.6542, 0.7926], ["O", 0.5917, 0.5729, 0.7138], ["O", 0.187, 0.0318, 0.7975], ["O", 0.2451, 0.6111, 0.6865], ["O", 0.1223, 0.8836, 0.4909], ["Ta", 0.4384, 0.5549, 0.5563], ["O", 0.259, 0.4895, 0.5865], ["O", 0.4752, 0.7501, 0.5666], ["O", 0.7166, 0.3775, 0.9124], ["Hf", 0.8822, 0.6153, 0.8201], ["O", 0.4959, 0.9824, 0.6546], ["O", 0.787, 0.9148, 0.8843], ["O", 0.3959, 0.3923, 0.8468], ["O", 0.1923, 0.729, 0.2715], ["O", 0.875, 0.4269, 0.8232], ["O", 0.3366, 0.2378, 0.4227], ["O", 0.1978, 0.8924, 0.5907], ["O", 0.7487, 0.0315, 0.5928], ["O", 0.0686, 0.0035, 0.4255], ["O", 0.6804, 0.2908, 0.2485], ["O", 0.811, 0.9406, 0.3792], ["Hf", 0.6932, 0.8172, 0.4435], ["O", 0.8292, 0.7325, 0.4411], ["O", 0.4724, 0.1357, 0.5033], ["O", 0.0282, 0.575, 0.596], ["O", 0.6402, 0.6612, 0.5135], ["O", 0.3806, 0.4489, 0.4949], ["O", 0.8066, 0.9721, 0.4916], ["O", 0.5, 0.8022, 0.455], ["Ta", 0.6876, 0.4288, 0.2956], ["Ta", 0.6329, 0.2463, 0.4629], ["O", 0.109, 0.4678, 0.7767], ["Ta", 0.2408, 0.6519, 0.7586], ["O", 0.2504, 0.5493, 0.4246], ["O", 0.9249, 0.7749, 0.7646], ["Ta", 0.9952, 0.0149, 0.356], ["Hf", 0.2381, 0.3583, 0.4349], ["O", 0.7852, 0.2285, 0.4869], ["O", 0.6549, 0.3608, 0.6657], ["O", 0.1139, 0.9341, 0.684], ["O", 0.3959, 0.019, 0.3027], ["Ta", 0.0237, 0.7985, 0.4237], ["O", 0.9907, 0.1216, 0.2893], ["Ta", 0.4854, 0.578, 0.3179], ["O", 0.7492, 0.4619, 0.5651], ["O", 0.2379, 0.7331, 0.5021], ["Ta", 0.092, 0.736, 0.5458], ["Ta", 0.1709, 0.0503, 0.6143], ["Hf", 0.7709, 0.7723, 0.7122], ["O", 0.3028, 0.207, 0.6505], ["Hf", 0.7334, 0.9793, 0.82], ["Ta", 0.372, 0.1267, 0.3574], ["O", 0.8374, 0.6612, 0.6642], ["O", 0.879, 0.9811, 0.6999], ["O", 0.8906, 0.1491, 0.7907], ["O", 0.6969, 0.2511, 0.7689], ["O", 0.5322, 0.9515, 0.2374], ["O", 0.577, 0.6657, 0.3778], ["O", 0.6736, 0.433, 0.4631], ["O", 0.0792, 0.2273, 0.3795], ["Ta", 0.3824, 0.8417, 0.2888], ["Hf", 0.3614, 0.2176, 0.7974], ["O", 0.9145, 0.7331, 0.5601], ["Ta", 0.6854, 0.2683, 0.8492], ["O", 0.4438, 0.6949, 0.2786], ["O", 0.4464, 0.1717, 0.7324], ["O", 0.3796, 0.3715, 0.7484], ["Hf", 0.1041, 0.4595, 0.6351], ["Hf", 0.5195, 0.5652, 0.7887], ["O", 0.8226, 0.4806, 0.3489], ["O", 0.0427, 0.2895, 0.6907], ["Hf", 0.0273, 0.5948, 0.3189], ["O", 0.6942, 0.1131, 0.8689], ["O", 0.49, 0.1962, 0.8455], ["Ta", 0.5671, 0.0894, 0.7221], ["O", 0.3911, 0.8084, 0.3609], ["O", 0.0837, 0.264, 0.4862], ["O", 0.0902, 0.6945, 0.7901], ["O", 0.6765, 0.5306, 0.8149], ["Hf", 0.2773, 0.085, 0.4775], ["O", 0.2451, 0.366, 0.2446], ["Ta", 0.8268, 0.5034, 0.6368], ["Ta", 0.1349, 0.8789, 0.7514], ["O", 0.9618, 0.6293, 0.4793], ["Hf", 0.9161, 0.3207, 0.7545], ["Ta", 0.7776, 0.599, 0.5099], ["O", 0.0579, 0.4323, 0.3084], ["O", 0.0062, 0.0623, 0.6069], ["H", 0.5827, 0.9112, 0.2205], ["H", 0.2677, 0.3184, 0.2172], ["H", 0.9112, 0.6056, 0.2205], ["H", 0.6211, 0.1892, 0.2481], ["H", 0.8159, 0.8461, 0.89], ["H", 0.4369, 0.3966, 0.8816], ["H", 0.9894, 0.7343, 0.915], ["H", 0.7724, 0.4772, 0.9195]]}, "structure_after_r2scan": {"lattice_angstrom": [[10.97, 0.0, 0.0], [-5.485, 9.5, 0.0], [0.0, 0.0, 24.876]], "sites_fractional": [["W", 0.2022, 0.6657, 0.0751], ["S", 0.8689, 0.3326, 0.0121], ["S", 0.8686, 0.3324, 0.1384], ["W", 0.3684, 0.9991, 0.0747], ["S", 0.0352, 0.6657, 0.0123], ["S", 0.0354, 0.6664, 0.1379], ["W", 0.2013, 0.1654, 0.0747], ["S", 0.8679, 0.8326, 0.0122], ["S", 0.8692, 0.8335, 0.1386], ["W", 0.3687, 0.5, 0.0752], ["S", 0.0349, 0.1661, 0.0117], ["S", 0.0358, 0.1663, 0.1382], ["W", 0.5353, 0.8328, 0.0753], ["S", 0.2021, 0.4992, 0.012], ["S", 0.2018, 0.4994, 0.1385], ["W", 0.5358, 0.3321, 0.075], ["S", 0.2014, 0.9989, 0.0116], ["S", 0.202, 0.9994, 0.138], ["W", 0.7019, 0.6667, 0.0758], ["S", 0.3691, 0.3331, 0.012], ["S", 0.3687, 0.3318, 0.1374], ["W", 0.869, 0.9997, 0.075], ["S", 0.5357, 0.6664, 0.0123], ["S", 0.5348, 0.6663, 0.1388], ["W", 0.7019, 0.166, 0.075], ["S", 0.3688, 0.8322, 0.0119], ["S", 0.3679, 0.8324, 0.1381], ["W", 0.8682, 0.4988, 0.0752], ["S", 0.5355, 0.1658, 0.0116], ["S", 0.5344, 0.1647, 0.1378], ["W", 0.035, 0.833, 0.0751], ["S", 0.7018, 0.5012, 0.013], ["S", 0.7015, 0.4988, 0.1385], ["W", 0.0354, 0.3328, 0.0752], ["S", 0.702, 0.9993, 0.0119], ["S", 0.7029, 0.9999, 0.1379], ["Hf", 0.8873, 0.1431, 0.5207], ["Hf", 0.4786, 0.3827, 0.6756], ["O", 0.9769, 0.835, 0.3456], ["O", 0.5069, 0.3167, 0.3324], ["O", 0.3054, 0.4219, 0.354], ["O", 0.6216, 0.5458, 0.2745], ["O", 0.6159, 0.806, 0.6649], ["O", 0.9125, 0.6936, 0.8911], ["O", 0.2617, 0.9617, 0.4081], ["O", 0.2992, 0.8757, 0.7394], ["O", 0.6755, 0.7937, 0.7804], ["O", 0.9209, 0.4557, 0.6783], ["O", 0.4963, 0.4842, 0.6053], ["Ta", 0.5619, 0.8877, 0.6159], ["O", 0.2122, 0.1379, 0.3253], ["Ta", 0.1362, 0.2909, 0.3067], ["O", 0.7424, 0.1509, 0.6876], ["O", 0.0999, 0.6882, 0.3867], ["O", 0.5634, 0.9717, 0.7706], ["O", 0.8849, 0.5569, 0.2587], ["Ta", 0.8882, 0.1311, 0.6506], ["O", 0.2402, 0.1501, 0.5466], ["Ta", 0.2983, 0.7187, 0.4333], ["O", 0.5468, 0.1532, 0.3951], ["O", 0.9461, 0.2781, 0.5898], ["O", 0.384, 0.6603, 0.7877], ["O", 0.5871, 0.5816, 0.7113], ["O", 0.1846, 0.0409, 0.7969], ["O", 0.2369, 0.6198, 0.6801], ["O", 0.0889, 0.8839, 0.492], ["Ta", 0.4313, 0.5553, 0.5527], ["O", 0.2512, 0.4869, 0.5824], ["O", 0.4692, 0.7488, 0.5645], ["O", 0.7272, 0.3836, 0.91], ["Hf", 0.8799, 0.6258, 0.8167], ["O", 0.4825, 0.9826, 0.6523], ["O", 0.8031, 0.933, 0.8795], ["O", 0.3939, 0.4059, 0.8449], ["O", 0.1916, 0.7151, 0.274], ["O", 0.8668, 0.4348, 0.8163], ["O", 0.3244, 0.2281, 0.4245], ["O", 0.1808, 0.8991, 0.5884], ["O", 0.7361, 0.0282, 0.5902], ["O", 0.0518, 0.0015, 0.4218], ["O", 0.6613, 0.2687, 0.2527], ["O", 0.7864, 0.9298, 0.3767], ["Hf", 0.6765, 0.7947, 0.4415], ["O", 0.8214, 0.7233, 0.4368], ["O", 0.4582, 0.117, 0.5014], ["O", 0.0289, 0.5783, 0.5907], ["O", 0.634, 0.6472, 0.5095], ["O", 0.3707, 0.4485, 0.4911], ["O", 0.7855, 0.9534, 0.4891], ["O", 0.4747, 0.758, 0.4555], ["Ta", 0.6818, 0.4152, 0.297], ["Ta", 0.6179, 0.2283, 0.4608], ["O", 0.1003, 0.4754, 0.7702], ["Ta", 0.2342, 0.6586, 0.7526], ["O", 0.209, 0.5287, 0.4276], ["O", 0.9244, 0.7918, 0.7642], ["Ta", 0.9697, 0.0071, 0.3549], ["Hf", 0.223, 0.3482, 0.4352], ["O", 0.7697, 0.2085, 0.4826], ["O", 0.6532, 0.3791, 0.6601], ["O", 0.1145, 0.9491, 0.682], ["O", 0.3695, 0.0055, 0.3034], ["Ta", 0.0198, 0.8001, 0.4191], ["O", 0.9878, 0.1122, 0.2857], ["Ta", 0.4751, 0.5558, 0.3148], ["O", 0.7359, 0.4413, 0.5584], ["O", 0.2341, 0.7509, 0.5], ["Ta", 0.0824, 0.7419, 0.5441], ["Ta", 0.1629, 0.065, 0.6127], ["Hf", 0.7676, 0.7799, 0.7106], ["O", 0.2899, 0.2223, 0.65], ["Hf", 0.7343, 0.9904, 0.8177], ["Ta", 0.3582, 0.1227, 0.3567], ["O", 0.8359, 0.6686, 0.6656], ["O", 0.8754, 0.9862, 0.694], ["O", 0.8853, 0.1594, 0.7857], ["O", 0.685, 0.2507, 0.7659], ["O", 0.5449, 0.9642, 0.2493], ["O", 0.5703, 0.6448, 0.3747], ["O", 0.6612, 0.417, 0.4576], ["O", 0.0618, 0.2201, 0.3776], ["Ta", 0.3792, 0.8348, 0.2927], ["Hf", 0.3565, 0.2284, 0.7957], ["O", 0.89, 0.6992, 0.5643], ["Ta", 0.682, 0.2737, 0.846], ["O", 0.4431, 0.6909, 0.283], ["O", 0.44, 0.1807, 0.7304], ["O", 0.3769, 0.3816, 0.7468], ["Hf", 0.0955, 0.4591, 0.6303], ["Hf", 0.515, 0.5753, 0.7861], ["O", 0.8195, 0.4588, 0.349], ["O", 0.0309, 0.2931, 0.6868], ["Hf", 0.0239, 0.5699, 0.3183], ["O", 0.686, 0.1158, 0.8661], ["O", 0.4892, 0.2123, 0.8437], ["Ta", 0.5486, 0.0834, 0.7211], ["O", 0.3853, 0.8108, 0.3655], ["O", 0.0686, 0.2405, 0.4854], ["O", 0.0843, 0.7019, 0.7828], ["O", 0.6757, 0.5459, 0.813], ["Hf", 0.264, 0.0761, 0.4786], ["O", 0.305, 0.3889, 0.2573], ["Ta", 0.8252, 0.5185, 0.6287], ["Ta", 0.1328, 0.8915, 0.7492], ["O", 0.958, 0.6296, 0.4772], ["Hf", 0.9046, 0.3288, 0.7489], ["Ta", 0.7675, 0.5799, 0.5036], ["O", 0.0661, 0.4175, 0.3034], ["O", 0.9967, 0.0703, 0.5999], ["H", 0.61, 0.9346, 0.2378], ["H", 0.3254, 0.3563, 0.224], ["H", 0.91, 0.6031, 0.2242], ["H", 0.6158, 0.1657, 0.2531], ["H", 0.8242, 0.8612, 0.8898], ["H", 0.4347, 0.4105, 0.8796], ["H", 0.9973, 0.743, 0.912], ["H", 0.7838, 0.4837, 0.9166]]}, "definitions": "The barrier for holes is the channel's valence edge less the insulator's, and that for electrons is the insulator's conduction edge less the channel's. By our own rule, the glass's valence edge passes over one filled level for every 20 anions, which in oxides usually puts it 0.2 to 0.7 eV under the highest, and with nitrogen can put it further. Its conduction edge passes over up to as many empty levels that are spread over fewer than ten atoms.", "run_times": ["r²SCAN and HSE06 on the channel in our DFT code, 2 runs (3 to 12 atoms): 22 to 28 s each on 16 vCPUs (AMD EPYC, Intel Xeon).", "melt, quench and vibrations of the glass with PET-MAD, 6 runs (99 atoms): 2,014 to 2,420 s each on 4 vCPUs (AMD EPYC).", "r²SCAN relaxation of the glass in our DFT code, 6 runs (99 atoms): 110 to 450 s each on 16 vCPUs (AMD EPYC, Intel Xeon).", "levels of the glass in our DFT code, once with HSE06 and twice with dielectric-dependent PBE0, 6 runs (99 atoms): 310 to 580 s each on 16 vCPUs (AMD EPYC, Intel Xeon).", "melt and quench of the film with PET-MAD, 16 runs (121 atoms): 1,759 to 2,041 s each on 4 vCPUs (AMD EPYC).", "relaxation of the sheet on the film with PET-MAD and D3, 16 runs (157 atoms): 430 to 992 s each on 4 vCPUs (AMD EPYC).", "r²SCAN+rVV10 relaxation of the stack in our DFT code, 16 runs (157 atoms): 80 to 158 s each on 16 vCPUs (AMD EPYC, Intel Xeon)."]}